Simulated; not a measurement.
{"formula": "AgNiF5", "space_group": "C2/c", "property": "dielectric response", "method": {"name": "r²SCAN+U (U = 2.4 eV on Ni) finite displacements for the vibrations and the Born charges, by forces and Berry phases, and HSE06 perturbation theory for the electronic permittivity, at 0 K, in its magnetic order", "program": "dft", "known_error": "In our tests of this method on magnetic insulators in which HSE06 gave a value, most of them with a U, the electronic permittivity was typically 5% from the measured one (12 crystals, whose mean errors reached 10%), and the static one typically 7% (15, many measured at room temperature, whose mean errors reached 21%)."}, "notes": ["Perturbation theory here doesn't take r²SCAN with spin, so the electronic permittivity is HSE06's, on the same structure.", "The indices and the reflectance, at normal incidence, hold well below the gap and above the vibrations, and the polarisability is by Clausius and Mossotti's relation. A single permittivity is a mean over directions, and the single index and the reflectance follow from the mean electronic permittivity. The principal indices are listed lowest first, and the birefringence is their spread.", "Tensors have x along a and y in the plane of a and b, and a Born tensor is that of the atom at its site's listed position, with a row for each direction of the field. An element's sites are numbered in the structure's order.", "The listed frequencies are harmonic, at Γ and transverse, with each degenerate set given once. Stability away from Γ wasn't calculated.", "The remaining notes are on the crystal's structure and ground state.", "A non-collinear magnetic order, of which none was calculated, may be lower.", "In our tests on five chlorides and bromides, the gap in r²SCAN with a U was up to 1.5 eV too narrow. We have tested no fluoride, whose gap may be several eV too narrow.", "r²SCAN+U can choose the wrong magnetic order, or give one to a crystal that really has none."], "caution": "Some of these results are doubtful; see the notes after them.", "structure": {"cell": {"a": 7.083, "b": 7.5, "c": 7.498, "beta": 112.05}, "sites": [["Ag", "4a", 0, 0, 0], ["Ni", "4b", 0, 0.5, 0], ["F", "4e", 0, 0.4412, 0.25], ["F", "8f", 0.0374, 0.2483, 0.9493], ["F", "8f", 0.1996, 0.0503, 0.3827]], "relaxed_in": "r²SCAN+U (U = 2.4 eV on Ni)", "starting_structure": "a calculated one, made by putting other elements into a structure from the Materials Project or the Crystallography Open Database and relaxing it with the learned potential PET-OMat"}, "values": {"static_permittivity": 6.02, "electronic_permittivity": 4.32, "ionic_permittivity": 1.7, "refractive_index": 2.08, "principal_refractive_indices": [1.54, 2.071, 2.509], "birefringence": 0.969, "reflectance_below_the_gap": 0.123, "electronic_polarisability_Å3_per_formula_unit": 11.6, "static_permittivity_tensor": [[6.05, 0, -0.35], [0, 7.91, 0], [-0.35, 0, 4.09]], "electronic_permittivity_tensor": [[4.15, 0, -0.5], [0, 6.29, 0], [-0.5, 0, 2.51]], "born_charges_e": [{"site": "Ag", "mean": 2.43, "tensor": [[2.51, -0.28, -1.04], [0.82, 2.98, -0.46], [-0.52, -0.04, 1.8]]}, {"site": "Ni", "mean": 2.01, "tensor": [[2.11, 0.29, -0.02], [-0.14, 1.73, 0.36], [-0.26, -0.3, 2.2]]}, {"site": "F1", "mean": -1.1, "tensor": [[-0.87, 0, 0.33], [0, -0.77, 0], [0.41, 0, -1.66]]}, {"site": "F2", "mean": -0.82, "tensor": [[-0.39, -0.12, -0.03], [-0.43, -1.69, 0.11], [0.03, 0.08, -0.39]]}, {"site": "F3", "mean": -0.85, "tensor": [[-1.48, -0.2, 0.4], [-0.08, -0.29, 0.08], [0.16, 0.08, -0.78]]}], "infrared_active_frequencies_cm-1": [52, 60, 112, 115, 141, 174, 178, 182, 198, 211, 222, 222, 235, 241, 327, 342, 343, 343, 380, 535, 543, 544, 585, 590], "permittivity_that_each_adds": [0.0, 0.02, 0.0, 0.07, 0.02, 0.3, 0.03, 0.04, 0.0, 0.01, 0.02, 0.21, 0.04, 0.2, 0.08, 0.02, 0.07, 0.0, 0.0, 0.27, 0.09, 0.01, 0.01, 0.2], "other_optical_frequencies_cm-1": [72, 101, 105, 150, 165, 208, 246, 267, 271, 290, 437, 440, 466, 470, 498], "highest_polar_longitudinal_frequency_cm-1": 619}, "ground_state": {"method": "r²SCAN+U", "program": "dft", "energy_above_hull_meV_per_atom": 19, "magnetic_order": "antiferromagnetic"}, "notes_on_the_results": {"notes": ["Of the 1.70 that the ions add to the mean permittivity, 0.30 comes from the vibration at 174 cm⁻¹ (kinetic energy 71% F, 15% Ni and 14% Ag), 0.27 from that at 535 cm⁻¹ (78% F and 15% Ni) and 0.21 from that at 222 cm⁻¹ (46% Ni and 44% F). The polar vibrations' mean frequency, weighted by what each adds and taken over inverse squares, is 234 cm⁻¹. That leaves out those under 115 cm⁻¹, which together add only 0.02.", "The lowest optical vibration's kinetic energy is 47% Ag, 32% F and 20% Ni, and the highest one's 80% F and 19% Ag.", "Where the gap without exact exchange is narrow or closed, as it is here, HSE06's electronic permittivity can be far off.", "The structure's symmetry forbids piezoelectricity.", "For comparison, the crystal was relaxed again and calculated wholly in PBEsol, with a U of 6.2 eV on Ni. Its volume there is 2.1% larger. Its gap on the k-mesh is then 1.12 eV. That gives a mean electronic permittivity of 4.22 and a static one of 6.26, with the lowest vibration at 50 cm⁻¹. That relaxation, and any run in PBEsol with phonons or Berry phases, count in this record's times, but not in its values."]}, "run_times": {"this_property": ["r²SCAN+U finite-difference Γ-point phonons with their ground state (28 atoms, 120 k-points, spin-polarised): 23 min on 16 vCPUs (AMD EPYC).", "r²SCAN+U single point with Berry-phase polarisation, 22 runs (28 atoms, 150 k-points, spin-polarised): 34 s to 4.0 min each on 16 vCPUs, summing to 48 min.", "HSE06 single point (28 atoms, 3×3×3 k-mesh, spin-polarised): 51 s on 16 vCPUs (AMD EPYC).", "HSE06 DFPT permittivity and Born charges with their ground state (28 atoms, 3×3×3 k-mesh, further k-points of its own for the field's response, spin-polarised): 33 min on 32 vCPUs (AMD EPYC).", "PBEsol+U single point, 2 runs (28 atoms, spin-polarised): 26 s (24 k-points) and 46 s (96 k-points) on 4 vCPUs.", "PBEsol+U relaxation (28 atoms, 48 k-points, spin-polarised, 7 steps): 30 s on 4 vCPUs (AMD EPYC 9R45).", "PBEsol+U single point with band energies (28 atoms, 96 k-points, bands at 85 k-points, spin-polarised): 26 s on 16 vCPUs (AMD EPYC).", "PBEsol+U single point with band energies (28 atoms, 96 k-points, bands at 53 k-points, spin-polarised): 1.8 min on 4 vCPUs (Intel Xeon 6975P-C).", "PBEsol+U DFPT Γ-point phonons, permittivity and Born charges with their ground state (28 atoms, 60 k-points, further k-points of its own for the field's response, spin-polarised): 11 min on 16 vCPUs (AMD EPYC).", "Together these used 40 vCPU-hours."]}}